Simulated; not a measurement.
{"formula": "Ba3SrGe2", "space_group": "Ibam", "property": "refractive index and optical absorption", "method": {"name": "r²SCAN by independent particles, moved to HSE06's gap, without excitons, local fields, phonons or spin–orbit coupling", "program": "dft"}, "notes": ["Optical spectrum by independent particles, in the DFT code with r²SCAN, without excitons, local fields, phonons or spin–orbit coupling. Every transition is moved up by 0.15 eV, which makes the least direct gap 0.26 eV, as in HSE06. That is also its band gap."], "caution": "Some of these results are doubtful; see the notes after them.", "values": {"refractive_index_at_589_nm": null, "onset_of_direct_absorption_at_1_per_μm_eV": null}, "structure": {"cell": {"a": 7.678, "b": 16.413, "c": 7.502}, "sites": [["Ba", "4a", 0, 0, 0.25], ["Ba", "8j", 0.2177, 0.311, 0], ["Sr", "4b", 0.5, 0, 0.25], ["Ge", "8j", 0.2341, 0.6165, 0]], "relaxed_in": "r²SCAN", "starting_structure": "a calculated one from the Alexandria database"}, "ground_state": {"method": "r²SCAN", "program": "dft", "energy_above_hull_meV_per_atom": 54, "magnetic_order": "none"}, "notes_on_the_results": {"notes": ["The unshifted direct gap is under 0.15 eV. The dipoles grow as one over that gap, and a shift doesn't shrink them, so the absorption near the edge can be far too high. So none of the figures in these notes is given as a value.", "The transition across r²SCAN's least direct gap, at Γ, is allowed: its Kane energy 2|p|²/m is 1.52 eV, as a mean over polarisations (2.5 along a, 0.00 along b and 2.0 along c). That is summed over the 2 transitions within about 0.03 eV of the lowest.", "Averaged over polarisations, absorption reaches 1 per μm (10⁴ cm⁻¹) at 0.28 eV, which is 0.02 eV above the band gap of 0.26 eV, and 10 per μm at 1.44 eV. At 589 nm (2.10 eV) it is 58 per μm.", "Some polarisation reaches 1 per μm at 0.27 eV, and at 0.91 eV all of them do, a spread of 0.64 eV. By axis, it is first reached at 0.27 eV along a, 0.91 eV along b and 0.27 eV along c.", "Up to 7 eV, the mean ε₂ has peaks of 4.3 at 0.4 eV and 23 at 2.1 eV.", "With the ions held, the mean permittivity is 16.73 in the static limit, for a long-wave index of 4.09 and a birefringence of 0.162. At 589 nm the mean refractive index is 4.33 (4.33 along a, 4.45 along b and 4.35 along c), with a birefringence of 0.118. That photon's energy lies above the direct gap, so the index there is the real part of a complex one, and can change fast with the wavelength. The mean index doesn't rise from 656 nm to 486, where it is 4.57 and 2.82, so it has no Abbe number.", "Sunlight (AM1.5G) offers 69.0 mA/cm² above the band gap of 0.26 eV, of which a film 500 nm thick on a mirror, with no reflection at its front, absorbs 67.3. With only the radiative loss of a perfect absorber with that gap, the film's efficiency would be 3.5%.", "The shift exceeds the gap that it corrects, so the strength of the absorption near the edge is uncertain.", "The remaining notes are on the crystal's structure and ground state.", "In r²SCAN, a gap as narrow as this crystal's is often half the real one, or less."], "on_the_method": {"known_error": "Our tests don't cover a spectrum that fails its checks."}}, "run_times": {"this_property": ["HSE06 single point with band energies, 3 runs (12 atoms, 32 k-points): from 40 s to 45 s (both of those: bands at 4 k-points) on 16 vCPUs (AMD EPYC), summing to 2.1 min.", "r²SCAN single point with independent-particle optics, 2 runs (12 atoms, 75 k-points): 30 s (1 k-point for the optics, 57 empty bands) and 21 min (120 empty bands) on 4 vCPUs (AMD EPYC).", "Together these used 2.0 vCPU-hours."]}}